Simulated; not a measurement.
{"formula": "CsNbO3", "space_group": "P2_1/c", "property": "lattice thermal conductivity", "of": {"temperature_K": 300}, "method": {"name": "the phonons' Boltzmann equation with three-phonon, four-phonon and isotope scattering, and wave-like tunnelling between branches, on forces from r²SCAN", "program": "The DFT code, phono3py 4.13 and FourPhonon 1.3, with our own scripts for the force constants", "known_error": "In our test of r²SCAN near 300 K on 44 crystals that are bonded in three dimensions, it lay typically 13% above single crystals' measured values and 50% above polycrystals', and one in ten was off by a factor of 2."}, "notes": ["The conductivity is a mean over directions, for the perfect lattice as it is at 0 K, whether or not that survives to this temperature.", "The force constants were fitted to the forces in 70 randomly displaced supercells, with Born charges found by perturbation theory with r²SCAN.", "The strongest bonds set the cubic forces' share, which says little of a loosely held atom.", "The carriers' medians are weighted by the heat that each mode carries, and that of the free path needn't be the product of the other two. These medians follow whichever modes still carry the heat, so more scattering can raise them.", "The carriers' speed along a direction is only its part that way, and the figures that name no direction are of the mean.", "Branches are counted from the lowest at each wavevector.", "The phonons' mesh has 105 wavevectors, and a listed mode's share of the heat is that of all its equivalent wavevectors together. The modes nearest Γ also stand for the longer waves that the mesh misses, so their shares, and those of the lowest frequencies, depend on the mesh.", "Tunnelling between branches is in the conductivity, and is left out of the shares of the heat and of the medians.", "An element's sites are numbered in the order in which the structure lists them.", "Wavevectors q are in the reciprocal axes of the conventional cell.", "The remaining notes are on the crystal's structure and ground state.", "In a wide-gap oxide of Ti, V, Nb, Ta, Mo or W, the gap in r²SCAN is typically 0 to 15% below the measured edge of absorption, by our tests."], "values": {"conductivity_W_per_m_K": 0.85, "conductivity_by_axis_W_per_m_K": {"a": 1.4, "b": 0.56, "c": 0.52}, "isotopically_pure_conductivity_W_per_m_K": 0.85, "conductivity_in_100_nm_grains_W_per_m_K": 0.79, "conductivity_by_axis_within_one_100_nm_grain_W_per_m_K": {"a": 1.4, "b": 0.51, "c": 0.48}, "frequency_below_which_heat_is_carried_in_100_nm_grains_cm-1": {"50%": 56, "90%": 447}, "percent_of_heat_by_the_lowest_three_branches_in_100_nm_grains": 30, "lattice_thermal_diffusivity_mm2_per_s": 0.49, "isochoric_heat_capacity_MJ_per_m3_K": 1.74, "heat_carriers": {"median_free_path_nm": 3.1, "median_speed_km_per_s": 1.3, "median_lifetime_ps": 4.3, "percent_of_heat_capacity_that_carries_half_the_heat": 4.3}, "heat_carriers_along_the_best_direction": {"median_speed_km_per_s": 1.2, "median_lifetime_ps": 1.3, "percent_of_heat_capacity_that_carries_half_the_heat": 4.3}, "heat_carriers_along_the_worst_direction": {"median_speed_km_per_s": 0.86, "median_lifetime_ps": 5.8, "percent_of_heat_capacity_that_carries_half_the_heat": 0.58}, "frequency_below_which_heat_is_carried_cm-1": {"50%": 45, "90%": 381}, "percent_of_heat_by_frequency_cm-1": {"0 to 100": 65, "100 to 200": 11, "200 to 300": 6, "300 to 400": 9, "400 to 500": 1, "500 to 600": 3, "600 to 700": 4, "over 700": 2}, "percent_of_heat_by_branch": {"1": 14, "2": 15, "3": 5, "4": 4, "5": 3, "6": 2, "7 to 120": 57}, "modes_that_carry_the_most_heat": [{"branch": 2, "at": "q = (0, 1/3, 0)", "equivalent_wavevectors": 2, "frequency_cm-1": 13, "speed_km_per_s": 1.8, "lifetime_ps": 27, "percent_of_heat": 2.7}, {"branch": 2, "at": "q = (0, 0, 1/5)", "equivalent_wavevectors": 2, "frequency_cm-1": 13, "speed_km_per_s": 1.9, "lifetime_ps": 26, "percent_of_heat": 2.7}, {"branch": 1, "at": "q = (0, 1/3, 1/5)", "equivalent_wavevectors": 4, "frequency_cm-1": 16, "speed_km_per_s": 1.7, "lifetime_ps": 14, "percent_of_heat": 2.2}, {"branch": 1, "at": "q = (0, 0, 1/5)", "equivalent_wavevectors": 2, "frequency_cm-1": 12, "speed_km_per_s": 2.2, "lifetime_ps": 15, "percent_of_heat": 2.0}, {"branch": 8, "at": "q = (1/7, 1/3, 0)", "equivalent_wavevectors": 4, "frequency_cm-1": 42, "speed_km_per_s": 2.2, "lifetime_ps": 6.7, "percent_of_heat": 1.9}, {"branch": 3, "at": "q = (0, 0, 1/5)", "equivalent_wavevectors": 2, "frequency_cm-1": 20, "speed_km_per_s": 2.4, "lifetime_ps": 10, "percent_of_heat": 1.7}, {"branch": 1, "at": "q = (0, 1/3, 0)", "equivalent_wavevectors": 2, "frequency_cm-1": 10, "speed_km_per_s": 1.4, "lifetime_ps": 30, "percent_of_heat": 1.6}, {"branch": 2, "at": "q = (1/7, 1/3, 0)", "equivalent_wavevectors": 4, "frequency_cm-1": 22, "speed_km_per_s": 1.7, "lifetime_ps": 9.3, "percent_of_heat": 1.6}], "heat_capacity_weighted_anharmonic_linewidth_percent_of_frequency": 3.4, "cubic_forces_at_classical_thermal_displacements_percent_of_harmonic": 15, "four_phonon_percent_of_heat_carrying_phonons_scattering": 9, "tunnelling_percent_of_conductivity": 29}, "structure": {"cell": {"a": 5.13, "b": 16.032, "c": 9.248, "beta": 93.16}, "sites": [["Cs", "4e", 0.0944, 0.2419, 0.2066], ["Cs", "4e", 0.3845, 0.6067, 0.0123], ["Nb", "4e", 0.0288, 0.5018, 0.3151], ["Nb", "4e", 0.4608, 0.6042, 0.5528], ["O", "4e", 0.108, 0.0442, 0.3504], ["O", "4e", 0.1712, 0.608, 0.6739], ["O", "4e", 0.2492, 0.0354, 0.0403], ["O", "4e", 0.2491, 0.5998, 0.3696], ["O", "4e", 0.3223, 0.0648, 0.766], ["O", "4e", 0.4392, 0.2109, 0.9563]], "relaxed_in": "r²SCAN", "starting_structure": "a measured one from the Crystallography Open Database"}, "ground_state": {"method": "r²SCAN", "program": "dft", "energy_above_hull_meV_per_atom": 0, "magnetic_order": "none"}, "notes_on_the_results": {"notes": ["The conductivity would be 8% higher without four-phonon scattering, and 1% lower in the relaxation-time approximation.", "Our own correction for the longest sound waves, which phono3py's mesh samples poorly, gives 8% of the conductivity.", "The grains' walls are taken to scatter every phonon. The conductivity in grains includes 0.25 W/(m K) of tunnelling, which was calculated again with the walls' scattering added to the modes' widths. The values by axis within one grain include tunnelling.", "Tunnelling isn't calculated again for the mean values without four-phonon scattering and with one isotope of each element, but is held at 0.25 W/(m K).", "By the fitted force constants, the lowest optical mode at Γ is 20 cm⁻¹, with 44% of its kinetic energy on Cs (27% on Cs2 and 17% on Cs1), 37% on Nb (19% on Nb1 and 18% on Nb2) and 19% on O; and the lowest mode of the waves that double the cell, at q = (0, 1/2, 0), is 14 cm⁻¹, moving the atoms mostly along a, with 50% of its kinetic energy on Cs (26% on Cs2 and 24% on Cs1), 33% on Nb (17% on Nb1 and 16% on Nb2) and 17% on O. Under 40 cm⁻¹ the fit can be off by tens of cm⁻¹, and can hide a weak instability. A mode can be low because its atoms are heavy, so these shares needn't show which atom is held most loosely.", "A separate calculation of its harmonic spectrum, by frozen waves, found no imaginary mode at its own wavevectors."]}, "run_times": {"this_property": ["Drawing of randomly displaced supercells: 4 s on 4 vCPUs (AMD EPYC).", "r²SCAN single point, 74 runs: from 11 s (120 atoms, 2 k-points) to 3.0 min (200 atoms, 2 k-points) on 16 vCPUs, summing to 46 min.", "r²SCAN DFPT permittivity and Born charges with their ground state (40 atoms, 12 k-points, further k-points of its own for the field's response): 24 s on 16 vCPUs (AMD EPYC).", "phono3py and FourPhonon, phonon Boltzmann transport with three-phonon scattering and randomly sampled four-phonon processes, after a fit of force constants to given forces (40 atoms, 105 three-phonon q-points): 25 min on 16 vCPUs (AMD EPYC).", "Together these used 19 vCPU-hours."]}}